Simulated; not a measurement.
{"material": "amorphous SiO₂/largely crystalline HfO₂ with an oxide layer of Al", "family": "dipole layers between amorphous silica and largely crystalline hafnia", "design": {"dopant": "Al", "codopant": null, "share": 50}, "added_cations_1e14_per_cm2": {"Al": 7.26}, "method": "Learned potentials made this structure. NEP89 quenched the two films, and PET-MAD relaxed them, and then, with every mass set to 25 u, melted the middle of the stack at 5000 K, held it at 3200 K for 4.5 ps, cooled it to 1400 K in 9 ps and then to 100 K, and relaxed it. r²SCAN at 500 eV (PAW, Γ point, dipole correction) then relaxed it for up to 12 steps, towards 0.12 eV/Å. Atoms tagged 0 stayed where the potentials put them, and those tagged 2 moved as one body. The undoped stacks' and crystalline oxides' values were calculated beforehand in the DFT code, with the same PAW files. A threshold shift is the vacuum step of a blank, which is the same stack with a layer of HfO₂, less this stack's.", "check_against_measurements": "This method missed its check: for six elements, differences between mean shifts were 0.32 V off, where 0.25 was allowed and predicting no change gives 0.44. That supports a large change's direction, and not its size. The other quantities are unchecked. Measured with Al alone, in other stacks: +40 mV for each 10¹⁴/cm² (Suarez-Segovia et al., IEEE Electron Device Letters), and +0.12 V for 0.56 nm of its oxide (Zheng et al., IEEE Transactions on Electron Devices, 2022).", "limits": "There is no silicon channel, gate metal or fixed charge, and the layer was put at the interface by hand. The potentials have no explicit long-range electrostatics. PET-MAD's energies favour large dipoles more than r²SCAN's do, so it probably exaggerates differences between layers. The slab's free faces can set its gap. The melt's height is fixed by an assumed volume for each oxide, which the added thickness mostly repeats.", "note": "This is one small glass. Its step scatters from glass to glass by 0.6 to 1.2 V, depending on the layer, so only the mean of many is a prediction. A state's shares are as the DFT code divides it among the atoms, and another division would give other shares.", "zero_of_the_shifts": "The blank only adds HfO₂ to HfO₂, which should shift nothing, yet its vacuum step lies 0.26 ± 0.05 V from that of the stack with no layer, for an unknown cause. So the zero of these shifts is unsure by about that much, and those from the blank were mostly more negative than the measured ones.", "threshold_shift_of_all_cells_V": {"mean": 0.183, "standard_error": 0.08, "cells": 128, "mean_from_the_stack_with_no_layer": 0.448}, "r2SCAN": {"vacuum_step_hafnia_less_silica_eV": -1.244, "slab_gap_eV": 4.135, "highest_filled_state_shares": {"O": 0.95, "Si": 0.01, "Hf": 0.0, "Al": 0.04}, "lowest_empty_state_shares": {"O": 0.4, "Si": 0.01, "Hf": 0.59, "Al": 0.0}, "threshold_shift_V": 0.278, "largest_force_left_eV_per_angstrom": 0.086, "dopants": {"Al": {"effective_coordination_number": 3.93, "oxygen_bond_angstrom": 1.771, "share_of_its_oxygens_on_Si": 0.64, "share_of_its_oxygens_on_Hf": 0.23}}, "Si_O_Si_bridges": 39, "oxygens_on_one_Si": 18, "O_O_bonds": 0}, "HSE06_on_that_structure": {"vacuum_step_hafnia_less_silica_eV": -1.316, "slab_gap_eV": 5.278}, "structure_from_the_learned_potentials": {"cell_angstrom": [10.5, 10.5, 28.0], "elements": "O Si Si Si O O O Si O O O O O O O Si O O Si Si O O Si O O Si O O Si O Si O Si O Si O O O Si O O O O O Si Si O O O Si O O O O Si O O Si O O O O O Si O Si O Si Si Si O O O O Hf O O O Hf Hf O Hf O Hf Hf O O Hf O O O O Hf O O O O Hf Hf O O O Hf O O Hf O O O O Hf O Hf Hf O O Hf Hf Hf O O O O O O O O O Hf O O Hf Hf Hf Hf O O O O Hf O O O O O Al O O Al Al Al O O O Al O O Al O Al O O O Al", "tags": "00010101100101010011101101110001011110000001000010010101011110101100010112121211111222221212111212222222112122211212121121221211112122121122211111111111111111111111", "positions_angstrom": [[7.743, 0.365, 5.43], [9.655, 6.299, 8.049], [7.18, 1.645, 6.305], [8.562, 6.53, 10.895], [1.966, 5.513, 5.632], [2.419, 3.441, 9.508], [10.245, 7.582, 7.264], [2.406, 9.828, 10.157], [0.774, 4.121, 13.014], [6.762, 8.245, 5.235], [7.498, 1.3, 7.883], [1.32, 9.083, 11.079], [8.402, 5.485, 7.398], [1.055, 9.378, 13.778], [0.429, 5.288, 7.97], [1.45, 8.409, 12.564], [3.124, 0.401, 6.656], [3.268, 7.054, 7.394], [3.571, 5.936, 15.356], [1.276, 2.758, 14.009], [0.705, 7.01, 12.478], [9.973, 4.476, 5.678], [5.458, 6.22, 11.029], [2.125, 6.26, 14.772], [5.882, 6.712, 7.223], [9.477, 5.352, 15.99], [7.052, 6.002, 10.762], [7.321, 9.977, 9.988], [1.796, 0.036, 7.526], [5.55, 1.588, 6.105], [4.544, 6.226, 7.981], [3.911, 9.439, 10.633], [3.195, 3.532, 8.073], [9.244, 6.826, 9.476], [10.148, 3.823, 11.765], [2.28, 0.928, 10.518], [9.451, 5.237, 11.445], [1.057, 1.199, 8.421], [6.973, 10.341, 8.432], [4.412, 6.795, 5.096], [4.245, 4.676, 7.598], [9.366, 8.758, 5.244], [4.045, 2.17, 8.181], [4.415, 7.349, 15.398], [7.913, 9.271, 5.824], [8.308, 4.665, 6.001], [7.144, 5.593, 5.197], [2.264, 9.379, 8.572], [4.743, 5.013, 11.783], [2.872, 6.86, 5.816], [5.365, 10.351, 8.074], [4.731, 6.43, 9.568], [7.734, 9.245, 7.473], [5.416, 7.682, 11.84], [6.051, 6.814, 5.611], [0.252, 2.842, 10.622], [7.751, 3.126, 5.975], [8.085, 9.621, 11.411], [3.054, 8.129, 12.791], [4.553, 10.136, 13.12], [0.143, 1.539, 14.312], [1.903, 3.441, 7.061], [4.29, 4.738, 14.6], [0.908, 4.65, 6.538], [1.767, 3.474, 15.316], [4.303, 8.824, 12.072], [0.64, 10.018, 6.555], [0.274, 8.526, 6.064], [4.538, 0.976, 7.223], [1.475, 2.121, 9.76], [1.712, 7.989, 5.426], [8.524, 8.042, 11.565], [3.353, 5.439, 16.937], [2.199, 5.68, 21.083], [9.873, 2.163, 18.741], [10.172, 2.185, 20.876], [9.826, 5.974, 14.599], [2.2, 9.181, 21.086], [4.622, 2.19, 18.81], [4.607, 5.662, 18.735], [3.504, 3.952, 18.968], [10.079, 5.571, 18.799], [0.461, 9.933, 16.74], [3.665, 9.18, 22.483], [6.33, 0.437, 21.381], [7.445, 2.188, 21.084], [4.917, 5.686, 20.899], [6.33, 7.434, 21.382], [3.307, 2.19, 17.222], [4.96, 0.434, 22.856], [6.225, 10.309, 15.1], [7.776, 3.937, 22.9], [10.092, 9.327, 18.625], [6.059, 3.861, 19.239], [0.851, 4.02, 19.195], [7.442, 9.186, 21.086], [8.756, 6.236, 17.21], [3.665, 2.179, 22.483], [8.922, 2.185, 22.464], [10.214, 7.435, 22.831], [7.774, 0.438, 22.899], [10.171, 5.684, 20.876], [3.664, 5.68, 22.481], [4.917, 9.185, 20.9], [0.297, 7.457, 19.069], [2.194, 0.526, 17.455], [2.517, 7.429, 22.9], [8.833, 0.407, 19.093], [2.517, 3.93, 22.899], [4.961, 7.431, 22.856], [1.086, 0.43, 21.364], [3.122, 0.37, 15.245], [4.409, 9.289, 15.603], [1.085, 3.93, 21.361], [2.317, 2.062, 13.038], [2.517, 0.429, 22.904], [7.185, 3.713, 17.51], [8.922, 5.684, 22.464], [2.072, 3.802, 17.335], [3.514, 7.284, 19.071], [10.216, 3.932, 22.832], [6.136, 5.531, 17.25], [10.213, 0.434, 22.832], [4.961, 3.933, 22.857], [6.104, 7.432, 19.148], [4.918, 2.187, 20.9], [6.101, 0.454, 19.272], [5.731, 9.19, 17.246], [4.446, 8.989, 18.877], [3.19, 9.229, 17.196], [2.2, 2.178, 21.085], [7.008, 7.424, 17.135], [1.085, 7.431, 21.361], [8.921, 9.184, 22.464], [7.281, 0.351, 17.704], [7.444, 5.685, 21.084], [0.287, 4.996, 16.927], [8.324, 8.969, 17.642], [7.775, 7.434, 22.898], [6.33, 3.936, 21.382], [10.17, 9.184, 20.876], [5.976, 2.109, 17.275], [0.898, 0.341, 19.185], [7.617, 1.736, 13.996], [4.999, 2.156, 13.424], [6.173, 0.806, 13.591], [6.797, 4.455, 13.41], [7.272, 7.772, 15.239], [7.541, 9.236, 14.416], [0.211, 10.208, 15.009], [7.979, 3.471, 14.004], [8.436, 4.104, 15.681], [9.144, 2.946, 12.684], [7.048, 9.842, 12.724], [9.158, 1.105, 13.291], [8.749, 3.984, 18.811], [9.198, 0.225, 11.762], [0.836, 5.879, 13.748], [3.546, 0.414, 19.029], [5.139, 4.107, 13.248], [9.04, 10.109, 14.512], [8.427, 1.985, 17.277], [0.781, 2.133, 17.373], [3.559, 1.114, 13.694]]}, "structure_after_r2SCAN": {"cell_angstrom": [10.5, 10.5, 28.0], "elements": "O Si Si Si O O O Si O O O O O O O Si O O Si Si O O Si O O Si O O Si O Si O Si O Si O O O Si O O O O O Si Si O O O Si O O O O Si O O Si O O O O O Si O Si O Si Si Si O O O O Hf O O O Hf Hf O Hf O Hf Hf O O Hf O O O O Hf O O O O Hf Hf O O O Hf O O Hf O O O O Hf O Hf Hf O O Hf Hf Hf O O O O O O O O O Hf O O Hf Hf Hf Hf O O O O Hf O O O O O Al O O Al Al Al O O O Al O O Al O Al O O O Al", "tags": "00010101100101010011101101110001011110000001000010010101011110101100010112121211111222221212111212222222112122211212121121221211112122121122211111111111111111111111", "positions_angstrom": [[7.743, 0.365, 5.43], [9.655, 6.299, 8.049], [7.18, 1.645, 6.305], [8.508, 6.365, 10.863], [1.966, 5.513, 5.632], [2.423, 3.403, 9.517], [10.245, 7.582, 7.264], [2.413, 9.748, 10.154], [0.69, 3.877, 12.942], [6.762, 8.245, 5.235], [7.498, 1.3, 7.883], [1.305, 8.962, 11.021], [8.402, 5.485, 7.398], [0.969, 9.095, 13.679], [0.429, 5.288, 7.97], [1.384, 8.173, 12.448], [3.124, 0.401, 6.656], [3.268, 7.054, 7.394], [3.44, 5.601, 15.222], [1.18, 2.484, 13.903], [0.632, 6.776, 12.334], [9.973, 4.476, 5.678], [5.42, 6.027, 10.985], [2.0, 6.023, 14.678], [5.882, 6.712, 7.223], [9.376, 5.02, 15.84], [7.01, 5.82, 10.689], [7.271, 9.88, 9.961], [1.796, 0.036, 7.526], [5.55, 1.588, 6.105], [4.544, 6.226, 7.981], [3.899, 9.293, 10.638], [3.195, 3.532, 8.073], [9.236, 6.762, 9.494], [10.058, 3.624, 11.702], [2.318, 0.849, 10.488], [9.365, 5.037, 11.384], [1.057, 1.199, 8.421], [6.973, 10.341, 8.432], [4.412, 6.795, 5.096], [4.245, 4.676, 7.598], [9.366, 8.758, 5.244], [4.045, 2.17, 8.181], [4.361, 6.97, 15.307], [7.913, 9.271, 5.824], [8.308, 4.665, 6.001], [7.144, 5.593, 5.197], [2.264, 9.379, 8.572], [4.692, 4.761, 11.618], [2.872, 6.86, 5.816], [5.365, 10.351, 8.074], [4.701, 6.4, 9.562], [7.734, 9.245, 7.473], [5.371, 7.443, 11.863], [6.051, 6.814, 5.611], [0.219, 2.699, 10.561], [7.751, 3.126, 5.975], [8.018, 9.443, 11.357], [2.977, 7.851, 12.684], [4.47, 9.838, 13.142], [0.05, 1.267, 14.206], [1.903, 3.441, 7.061], [4.095, 4.429, 14.377], [0.908, 4.65, 6.538], [1.702, 3.164, 15.205], [4.247, 8.578, 12.038], [0.64, 10.018, 6.555], [0.274, 8.526, 6.064], [4.538, 0.976, 7.223], [1.507, 2.062, 9.755], [1.712, 7.989, 5.426], [8.422, 7.86, 11.566], [3.244, 5.038, 16.776], [2.062, 5.242, 20.896], [9.745, 1.738, 18.549], [10.035, 1.747, 20.689], [9.713, 5.686, 14.461], [2.063, 8.743, 20.899], [4.508, 1.772, 18.633], [4.499, 5.25, 18.551], [3.392, 3.55, 18.823], [9.932, 5.16, 18.629], [0.334, 9.541, 16.587], [3.529, 8.742, 22.296], [6.193, -0.001, 21.194], [7.308, 1.75, 20.897], [4.78, 5.248, 20.712], [6.193, 6.996, 21.194], [3.177, 1.8, 17.088], [4.824, -0.004, 22.669], [6.177, 10.009, 15.04], [7.639, 3.499, 22.713], [9.954, 8.898, 18.433], [5.944, 3.429, 19.052], [0.714, 3.606, 19.019], [7.306, 8.748, 20.899], [8.63, 5.877, 17.051], [3.528, 1.741, 22.296], [8.785, 1.747, 22.277], [10.078, 6.997, 22.644], [7.637, -0.0, 22.712], [10.034, 5.246, 20.689], [3.528, 5.242, 22.294], [4.78, 8.747, 20.713], [0.171, 7.034, 18.905], [2.083, 0.121, 17.306], [2.38, 6.991, 22.712], [8.706, -0.017, 18.882], [2.381, 3.492, 22.712], [4.824, 6.993, 22.669], [0.949, -0.008, 21.177], [3.002, 0.048, 15.154], [4.302, 8.927, 15.439], [0.949, 3.492, 21.174], [2.222, 1.775, 12.942], [2.38, -0.009, 22.717], [7.069, 3.291, 17.331], [8.785, 5.246, 22.276], [1.954, 3.414, 17.219], [3.387, 6.861, 18.884], [10.079, 3.494, 22.645], [6.031, 5.104, 17.051], [10.076, -0.004, 22.645], [4.824, 3.495, 22.67], [5.965, 7.001, 18.944], [4.781, 1.749, 20.713], [5.978, 0.029, 19.077], [5.601, 8.778, 17.069], [4.317, 8.563, 18.695], [3.066, 8.82, 17.007], [2.063, 1.74, 20.898], [6.851, 7.018, 16.894], [0.948, 6.993, 21.174], [8.784, 8.746, 22.277], [7.151, -0.07, 17.501], [7.308, 5.247, 20.897], [0.174, 4.627, 16.763], [8.184, 8.539, 17.45], [7.639, 6.996, 22.711], [6.193, 3.498, 21.195], [10.034, 8.746, 20.689], [5.846, 1.7, 17.083], [0.76, -0.085, 19.01], [7.524, 1.491, 13.903], [4.904, 1.872, 13.338], [6.086, 0.547, 13.554], [6.672, 4.198, 13.304], [7.165, 7.434, 15.017], [7.462, 8.936, 14.288], [0.107, 9.923, 14.886], [7.866, 3.22, 13.866], [8.353, 3.764, 15.528], [9.049, 2.712, 12.577], [6.952, 9.648, 12.636], [9.063, 0.866, 13.218], [8.622, 3.568, 18.623], [9.159, 0.008, 11.697], [0.733, 5.652, 13.628], [3.423, -0.007, 18.864], [5.032, 3.828, 13.084], [8.941, 9.837, 14.394], [8.306, 1.574, 17.087], [0.664, 1.729, 17.194], [3.46, 0.856, 13.653]]}, "run_times": ["melt and quench of 2 cells with the learned potential PET-MAD, 64 runs (164 atoms): 2,243 to 5,578 s each on 4 vCPUs (AMD EPYC, Intel Xeon).", "r²SCAN relaxation, 128 runs (164 atoms): 92 to 671 s each on 16 vCPUs (AMD EPYC, Intel Xeon).", "HSE06 single point, 4 runs (164 atoms): 344 to 856 s each on 16 vCPUs (AMD EPYC, Intel Xeon)."]}